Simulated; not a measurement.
{"formula": "InSbSe4", "space_group": "P2/m", "property": "electronic permittivity and Born charges", "method": {"name": "HSE06 perturbation theory, with the ions held, on the structure from r²SCAN+rVV10", "program": "dft", "known_error": "In our tests of HSE06 on 19 crystals without moments, the electronic permittivity was typically 2% from the measured one, and at worst 35% too low."}, "notes": ["HSE06, or a U, can also open a gap in a crystal that is really a metal, and an insulator's response then doesn't apply to it.", "The indices and the reflectance, at normal incidence, hold well below the gap and above the vibrations, and the polarisability is by Clausius and Mossotti's relation. A single permittivity is a mean over directions, and the single index and the reflectance follow from the mean electronic permittivity. The principal indices are listed lowest first, and the birefringence is their spread.", "Tensors have x along a and y in the plane of a and b, and a Born tensor is that of the atom at its site's listed position, with a row for each direction of the field. An element's sites are numbered in the structure's order.", "The structure's stability wasn't tested in HSE06.", "The remaining notes are on the crystal's structure and ground state.", "The ground state's two gaps alone don't show whether spin–orbit coupling has inverted the bands."], "caution": "Some of these results are doubtful; see the notes after them.", "values": {"electronic_permittivity": 11.3, "refractive_index": 3.36, "principal_refractive_indices": [3.225, 3.402, 3.438], "birefringence": 0.214, "reflectance_below_the_gap": 0.293, "electronic_polarisability_Å3_per_formula_unit": 28.8, "electronic_permittivity_tensor": [[10.6, 0, 0.5], [0, 11.8, 0], [0.5, 0, 11.3]], "born_charges_e": [{"site": "In", "mean": 3.64, "tensor": [[2.05, 0, 0.62], [0, 4.18, 0], [0.5, 0, 4.7]]}, {"site": "Sb", "mean": 4.56, "tensor": [[2.37, 0, -0.76], [0, 6.39, 0], [-0.16, 0, 4.93]]}, {"site": "Se1", "mean": -1.89, "tensor": [[-0.55, 0, 0.09], [0, -2.79, 0], [0.24, 0, -2.33]]}, {"site": "Se2", "mean": -2.22, "tensor": [[-1.66, 0, -0.02], [0, -2.5, 0], [-0.41, 0, -2.49]]}]}, "structure": {"cell": {"a": 6.118, "b": 3.83, "c": 6.658, "beta": 90.67}, "sites": [["In", "1a", 0, 0, 0], ["Sb", "1f", 0, 0.5, 0.5], ["Se", "2m", 0.2609, 0, 0.6635], ["Se", "2n", 0.2572, 0.5, 0.1775]], "relaxed_in": "r²SCAN+rVV10", "starting_structure": "a calculated one from the Alexandria database"}, "ground_state": {"method": "r²SCAN+rVV10", "program": "dft", "energy_above_hull_meV_per_atom": 67, "magnetic_order": "none"}, "notes_on_the_results": {"notes": ["Light that passes straight through the layers has indices of 3.360 and 3.438, which differ by 0.078.", "The crystal has no gap in r²SCAN+rVV10, and a separate run found one of 0.10 eV in HSE06. Band gap in HSE06, with spin–orbit coupling: 0.11 eV, against 0.10 eV without it. With it the least direct gap is 0.72 eV.", "Where the gap without exact exchange is narrow or closed, as it is here, HSE06's electronic permittivity can be far off."]}, "run_times": {"this_property": ["HSE06 single point (6 atoms, 48 k-points): 13 s on 16 vCPUs (AMD EPYC).", "HSE06 DFPT permittivity and Born charges with their ground state (6 atoms, 48 k-points, 1,600-point k-mesh for the field's response in a reduced basis, 5,376-point k-mesh for the sum of the electric susceptibility, 16-point k-mesh for the exact exchange in that response): 19 min on 32 vCPUs (AMD EPYC).", "Together these used 10 vCPU-hours."]}}